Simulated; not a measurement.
{"formula": "InTaO4", "space_group": "P2/c", "property": "the band gap in LAK, TASK, mTASK or HLE17, semilocal stand-ins for a hybrid", "method": {"name": "a meta-GGA made for gaps, starting from the crystal as relaxed in r²SCAN", "program": "VASP 6.6.1", "settings": {"functional": "TASK"}, "run_in": "TASK", "in_general": "Each meta-GGA is self-consistent on the ground state's structure and magnetic order, without spin–orbit coupling. In our tests against measured gaps, mean errors for s–p semiconductors and wide-gap insulators were: TASK +0.1 and −0.5 eV, mTASK +0.4 and +0.5, LAK −0.2 and −2.4, HLE17 −0.3 and −1.7, and r²SCAN −0.6 and −2.5. All were low for oxides with empty d shells, and TASK averaged −0.7 in oxides and fluorides. VASP gives the levels, and our own scripts find the band edges. Any check in GPAW calls Libxc through a wrapper of our own for LAK and HLE17, and makes some of its PAW files afresh."}, "structure": {"cell": {"a": 4.843, "b": 5.799, "c": 5.168, "beta": 91.31}, "sites": [["In", "2e", 0, 0.1772, 0.25], ["Ta", "2f", 0.5, 0.6733, 0.25], ["O", "4g", 0.2404, 0.1202, 0.5994], ["O", "4g", 0.2856, 0.3969, 0.0633]], "relaxed_in": "r²SCAN", "starting_structure": "a measured one from the Crystallography Open Database"}, "values": {"band_gap_in_TASK_in_eV": 4.99, "excess_of_the_least_direct_gap_over_the_band_gap_in_TASK_in_eV": 0.19}, "notes_on_the_results": {"notes": ["Band gap in TASK, by VASP, on the structure that r²SCAN gave: 4.99 eV, indirect, from a point near k = (0.33, 0, −0.27) to a point near k = (0.15, 0, 0.48). The least direct gap is 5.18 eV, at a point near k = (0.23, 0, −0.41). Here k is in the reciprocal axes of the conventional cell.", "Band gap in r²SCAN itself, by our DFT code in the ground state: 4.26 eV, indirect, from a point near k = (0.33, 0, −0.26) to a point near k = (0.13, 0, 0.45)."]}, "run_times": {"this_calculation": ["VASP, TASK ground state and band-edge search (12 atoms, 72 k-points): 6.0 min on 16 vCPUs (AMD EPYC)."]}}